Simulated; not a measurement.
{"material": "amorphous Al₂Hf₂O₇ on monolayer MoTe₂", "family": "amorphous insulators on monolayer channels", "design": {"channel": "MoTe2", "host": "Al", "guest": "Hf", "share": 0.5, "nitrogen": 0}, "what": "one periodic stack of amorphous Al₂Hf₂O₇ and monolayer MoTe₂, with two interfaces", "formula": "Al28Hf28Mo12H8O102Te24", "method": "A stack is periodic, with one perfect trigonal prismatic sheet of 12 formula units between the two faces of a film of the insulator. The film was melted and quenched alone by the learned potential PET-MAD, with every mass set to 25 u, and four hydrogens on each face, which extra anions balance (two H₂O in an oxide). Restraints kept it within 21 Å, the anions apart, and each hydrogen on an anion near its face. That potential, with D3's dispersion, laid the sheet on the film and set the stack's height. Then r²SCAN+rVV10 relaxed its atoms for up to about eight steps at Γ, and r²SCAN at one other k-point lined up the sheet and the film's middle by the potentials at their atoms. The insulator's edges are medians over 6 cells of the glass alone, which PET-MAD quenched and r²SCAN relaxed. They are from PBE0 with 1/ε∞ of exact exchange, in one snapshot of PET-MAD's zero-point and 300 K vibrations. The sheet is cut from the 2H crystal, as r²SCAN+rVV10 relaxes that. Its edges are the free sheet's in HSE06, each moved as spin–orbit coupling moves r²SCAN's. The code is our DFT code, but for the crystal, the spin–orbit shifts and the glass's ε∞, which are VASP's.", "check_against_measurements": {"summary": "This method failed its check, against 20 barriers for holes by photoemission on MoS₂ and WS₂ of one or more layers. A change of insulator was 1.31 eV off (root mean square), where 0.5 was allowed and predicting no change gives 1.28. The values were 1.0 eV off, and the worst, one each of TiO₂ and ZnO, 2.5 eV. Three changes of channel on silica were 0.95 eV off, against 0.57. Six conduction edges by internal photoemission were from 0.4 eV too low to 1.4 eV too high. These figures are from before hydrogen was tethered to the anions in the melt. The channel's gap, which the barrier for electrons subtracts, is unchecked, as are the density, the permittivity and the bonds.", "properties": {}}, "caveats": ["The barriers rest on the dipoles of the film's faces, which the potential and the assumed amount of hydrogen set, and the standard errors leave that out. The potential feels no long-range field, and nothing keeps a film unpolarised. So a stack's barriers are for the film's middle, between faces whose own can differ by 2 eV. An insulator that is grown on a sheet may meet it quite differently, and its screening of the sheet's gap isn't included.", "A stack has a gap if r²SCAN gives it over 0.3 eV at its one k-point. The others are averaged in, and the mean is unsound if they are the majority.", "By our own rule, a cell is partly crystallised if its cations' strongest Bragg peak is over half a perfect crystal's. Glassy ones have 0.15 to 0.4 of it, and some lie between.", "The hybrid's gaps of these glasses can miss those of real films by about 2 eV either way. Silica's is 9.9 eV against a measured 8.9 (Afanas'ev and Stesmans, 2000).", "The quick quench leaves defects in some films, such as molecules of water, or silicon with under four anions."], "this_stack": {"electron_barrier_ev": 1.735, "hole_barrier_ev": 3.534, "r2scan_gap_at_one_k_point_ev": 1.534}, "mean_of_all_stacks": {"electron_barrier_ev": 1.76, "hole_barrier_ev": 3.509, "percent_with_a_gap": 100.0}, "partly_crystallised": false, "strongest_bragg_peak_of_the_cations": 0.253, "closest_pair_across_without_hydrogen": {"atoms": "Te–O", "angstrom": 3.05}, "hydrogens_on_no_anion": 0, "oxygens_with_two_or_more_hydrogens": 0, "quench_ps": 13.8, "structure_from_learned_potential": {"lattice_angstrom": [[12.271, 0.0, 0.0], [-6.135, 10.627, 0.0], [0.0, 0.0, 26.8]], "sites_fractional": [["Mo", 0.1633, 0.6765, 0.0605], ["Te", 0.8296, 0.3428, 0.9928], ["Te", 0.8302, 0.3436, 0.1267], ["Mo", 0.33, 0.0109, 0.0606], ["Te", 0.9972, 0.6767, 0.9931], ["Te", 0.9958, 0.6762, 0.1271], ["Mo", 0.1625, 0.1764, 0.059], ["Te", 0.8295, 0.8427, 0.993], ["Te", 0.8301, 0.8438, 0.1271], ["Mo", 0.3296, 0.5095, 0.0598], ["Te", 0.9954, 0.1762, 0.9924], ["Te", 0.9966, 0.1768, 0.1263], ["Mo", 0.4963, 0.8437, 0.0607], ["Te", 0.1641, 0.5107, 0.9927], ["Te", 0.1632, 0.5093, 0.127], ["Mo", 0.4963, 0.3437, 0.0597], ["Te", 0.1635, 0.0091, 0.9928], ["Te", 0.1626, 0.0108, 0.1268], ["Mo", 0.6637, 0.6763, 0.0604], ["Te", 0.3301, 0.3438, 0.992], ["Te", 0.3277, 0.3419, 0.1258], ["Mo", 0.8293, 0.0099, 0.0599], ["Te", 0.4972, 0.6774, 0.9941], ["Te", 0.4961, 0.6756, 0.1272], ["Mo", 0.6628, 0.1768, 0.0601], ["Te", 0.3296, 0.8436, 0.994], ["Te", 0.3296, 0.8438, 0.1275], ["Mo", 0.8299, 0.5099, 0.0597], ["Te", 0.4958, 0.1762, 0.993], ["Te", 0.4969, 0.1781, 0.1272], ["Mo", 0.9965, 0.8434, 0.0601], ["Te", 0.6627, 0.5099, 0.9927], ["Te", 0.6643, 0.5095, 0.1267], ["Mo", 0.9971, 0.3438, 0.0596], ["Te", 0.6615, 0.0088, 0.993], ["Te", 0.6634, 0.0107, 0.1271], ["O", 0.9565, 0.5382, 0.6266], ["O", 0.804, 0.3815, 0.3597], ["O", 0.3674, 0.3644, 0.4015], ["O", 0.4815, 0.3552, 0.5771], ["Hf", 0.0721, 0.909, 0.7485], ["O", 0.9519, 0.2317, 0.3537], ["Al", 0.9939, 0.8601, 0.3699], ["O", 0.6873, 0.1108, 0.3392], ["O", 0.5711, 0.1921, 0.4826], ["O", 0.0548, 0.9418, 0.4291], ["Hf", 0.6363, 0.0983, 0.7211], ["Al", 0.5536, 0.1284, 0.3328], ["O", 0.0609, 0.3101, 0.7688], ["O", 0.437, 0.5705, 0.8759], ["O", 0.5392, 0.6089, 0.4198], ["Al", 0.2961, 0.7613, 0.6371], ["O", 0.0627, 0.8056, 0.5712], ["O", 0.2278, 0.9099, 0.7522], ["Al", 0.2887, 0.8104, 0.7531], ["O", 0.0555, 0.9808, 0.8184], ["O", 0.1813, 0.2053, 0.5118], ["Hf", 0.7053, 0.3312, 0.4423], ["O", 0.219, 0.2809, 0.8367], ["O", 0.9859, 0.6227, 0.2952], ["O", 0.3153, 0.118, 0.385], ["O", 0.6332, 0.2863, 0.7745], ["O", 0.5149, 0.3979, 0.851], ["Al", 0.6875, 0.0184, 0.3951], ["O", 0.2341, 0.4618, 0.3748], ["O", 0.7182, 0.6175, 0.5817], ["Hf", 0.7746, 0.9359, 0.7244], ["Al", 0.4744, 0.0034, 0.6077], ["Al", 0.423, 0.3704, 0.7008], ["O", 0.135, 0.7375, 0.6502], ["O", 0.3866, 0.4829, 0.6835], ["O", 0.4482, 0.8451, 0.6058], ["Hf", 0.9695, 0.2754, 0.6923], ["Al", 0.4168, 0.12, 0.508], ["Hf", 0.6869, 0.5944, 0.4577], ["O", 0.0384, 0.4549, 0.7087], ["Hf", 0.0356, 0.8446, 0.4986], ["Hf", 0.8672, 0.3859, 0.5822], ["Al", 0.3957, 0.8279, 0.368], ["Al", 0.8032, 0.6747, 0.7426], ["O", 0.3122, 0.4677, 0.4792], ["Hf", 0.6943, 0.7276, 0.6298], ["O", 0.1358, 0.1852, 0.3851], ["O", 0.7572, 0.1759, 0.4269], ["Hf", 0.7932, 0.5272, 0.3307], ["O", 0.97, 0.9615, 0.5208], ["Hf", 0.076, 0.1631, 0.7945], ["O", 0.7842, 0.2741, 0.5208], ["Hf", 0.8327, 0.9698, 0.477], ["Al", 0.8251, 0.2511, 0.3628], ["O", 0.1774, 0.0637, 0.5966], ["Hf", 0.3849, 0.4258, 0.8246], ["O", 0.9761, 0.9818, 0.3388], ["Al", 0.2026, 0.5861, 0.3952], ["O", 0.5127, 0.6667, 0.6198], ["O", 0.2794, 0.6028, 0.6548], ["O", 0.9657, 0.7138, 0.7396], ["O", 0.6577, 0.9809, 0.7624], ["O", 0.6581, 0.4564, 0.4058], ["O", 0.9024, 0.4006, 0.4464], ["O", 0.3678, 0.6731, 0.4139], ["O", 0.5244, 0.2291, 0.2954], ["O", 0.7201, 0.4588, 0.4969], ["O", 0.3817, 0.8254, 0.8034], ["O", 0.5491, 0.5089, 0.507], ["O", 0.7077, 0.5482, 0.7793], ["Hf", 0.0848, 0.482, 0.7877], ["O", 0.3281, 0.3062, 0.3107], ["Al", 0.2658, 0.4564, 0.6403], ["Hf", 0.2146, 0.1344, 0.4433], ["O", 0.4445, 0.7118, 0.5153], ["O", 0.3865, 0.2384, 0.4815], ["O", 0.6343, 0.0593, 0.5819], ["O", 0.8202, 0.4687, 0.7049], ["O", 0.8546, 0.8382, 0.7518], ["Al", 0.0659, 0.6613, 0.5858], ["O", 0.9167, 0.4484, 0.8001], ["Al", 0.5893, 0.3975, 0.7944], ["Hf", 0.1171, 0.1233, 0.6645], ["O", 0.759, 0.4638, 0.2605], ["O", 0.4184, 0.9749, 0.3325], ["Hf", 0.2233, 0.537, 0.5275], ["O", 0.1561, 0.6547, 0.7538], ["Hf", 0.0156, 0.6048, 0.6993], ["O", 0.1533, 0.5531, 0.4612], ["O", 0.9514, 0.1024, 0.7069], ["O", 0.8749, 0.7036, 0.3623], ["O", 0.8801, 0.2592, 0.625], ["O", 0.8117, 0.9839, 0.3988], ["O", 0.258, 0.7064, 0.3381], ["O", 0.0638, 0.6076, 0.389], ["O", 0.4433, 0.3705, 0.7634], ["Al", 0.082, 0.0946, 0.5565], ["O", 0.4567, 0.1255, 0.5712], ["O", 0.0472, 0.3801, 0.5367], ["Al", 0.2946, 0.8843, 0.4756], ["O", 0.0791, 0.9369, 0.6728], ["O", 0.5269, 0.1133, 0.6634], ["O", 0.1405, 0.3104, 0.6619], ["O", 0.9717, 0.5495, 0.5363], ["Hf", 0.9986, 0.5847, 0.4629], ["Al", 0.6421, 0.4675, 0.5545], ["O", 0.9925, 0.1111, 0.6032], ["O", 0.8291, 0.098, 0.5256], ["O", 0.5502, 0.8734, 0.3844], ["Al", 0.9673, 0.1114, 0.3818], ["Al", 0.7224, 0.4829, 0.6606], ["Hf", 0.4857, 0.3184, 0.3633], ["O", 0.4574, 0.7979, 0.8998], ["O", 0.5622, 0.3814, 0.6758], ["O", 0.2875, 0.4425, 0.5754], ["Hf", 0.3658, 0.3693, 0.5246], ["O", 0.3099, 0.929, 0.6227], ["Al", 0.2921, 0.9726, 0.367], ["O", 0.6861, 0.8643, 0.5699], ["O", 0.5648, 0.2182, 0.3879], ["Al", 0.3718, 0.5118, 0.418], ["O", 0.1996, 0.5534, 0.8457], ["O", 0.4381, 0.9669, 0.5051], ["O", 0.3988, 0.5947, 0.7768], ["Hf", 0.4661, 0.2281, 0.6305], ["Al", 0.1123, 0.7055, 0.3367], ["O", 0.5989, 0.4625, 0.3184], ["Hf", 0.3744, 0.688, 0.8399], ["O", 0.751, 0.6343, 0.6787], ["O", 0.7119, 0.0364, 0.6716], ["O", 0.9753, 0.1463, 0.4512], ["O", 0.8161, 0.9068, 0.6491], ["O", 0.136, 0.8617, 0.3455], ["Al", 0.5174, 0.7721, 0.5742], ["Al", 0.2398, 0.3264, 0.3577], ["O", 0.3778, 0.8035, 0.7014], ["O", 0.2479, 0.0026, 0.4885], ["O", 0.6512, 0.9526, 0.4666], ["Hf", 0.6398, 0.0847, 0.5105], ["O", 0.8924, 0.0614, 0.8139], ["Al", 0.596, 0.3757, 0.263], ["Hf", 0.7955, 0.0373, 0.6058], ["O", 0.8046, 0.2455, 0.7308], ["O", 0.8991, 0.6883, 0.4682], ["Al", 0.159, 0.9115, 0.6217], ["O", 0.1419, 0.7618, 0.4828], ["O", 0.3222, 0.2287, 0.6667], ["O", 0.3199, 0.8814, 0.4122], ["O", 0.1504, 0.111, 0.7395], ["O", 0.721, 0.7786, 0.4683], ["O", 0.6225, 0.7624, 0.7046], ["Hf", 0.9328, 0.2704, 0.4843], ["O", 0.2117, 0.6654, 0.5719], ["Hf", 0.4356, 0.6676, 0.7048], ["O", 0.7086, 0.3963, 0.6021], ["O", 0.479, 0.369, 0.2246], ["Hf", 0.5401, 0.7617, 0.4506], ["Al", 0.7921, 0.3735, 0.7586], ["H", 0.9796, 0.588, 0.2624], ["H", 0.4949, 0.4475, 0.2103], ["H", 0.3554, 0.3284, 0.2761], ["H", 0.0374, 0.0224, 0.3127], ["H", 0.5154, 0.5972, 0.8931], ["H", 0.8373, 0.0945, 0.8199], ["H", 0.9743, 0.9336, 0.8343], ["H", 0.4732, 0.8819, 0.8939]]}, "structure_after_r2scan": {"lattice_angstrom": [[12.271, 0.0, 0.0], [-6.135, 10.627, 0.0], [0.0, 0.0, 26.8]], "sites_fractional": [["Mo", 0.1668, 0.6845, 0.0585], ["Te", 0.8333, 0.3517, 0.9908], ["Te", 0.8339, 0.3514, 0.1253], ["Mo", 0.333, 0.0195, 0.059], ["Te", 0.0005, 0.6852, 0.9914], ["Te", 0.0001, 0.6845, 0.1255], ["Mo", 0.1653, 0.1835, 0.0577], ["Te", 0.8339, 0.8512, 0.9916], ["Te", 0.8346, 0.853, 0.1257], ["Mo", 0.3319, 0.5177, 0.0582], ["Te", 0.9991, 0.1846, 0.9907], ["Te", 0.9996, 0.1853, 0.1248], ["Mo", 0.5004, 0.8523, 0.0586], ["Te", 0.1676, 0.5195, 0.9904], ["Te", 0.1662, 0.5179, 0.1256], ["Mo", 0.5002, 0.3524, 0.0582], ["Te", 0.167, 0.0178, 0.9908], ["Te", 0.1666, 0.0193, 0.1259], ["Mo", 0.6687, 0.6846, 0.0592], ["Te", 0.3328, 0.3514, 0.9907], ["Te", 0.3308, 0.3506, 0.1242], ["Mo", 0.8323, 0.0182, 0.0582], ["Te", 0.5024, 0.685, 0.9929], ["Te", 0.4998, 0.6841, 0.1254], ["Mo", 0.667, 0.1848, 0.0582], ["Te", 0.3331, 0.853, 0.9921], ["Te", 0.3334, 0.852, 0.1256], ["Mo", 0.8333, 0.5179, 0.0583], ["Te", 0.4997, 0.1852, 0.9913], ["Te", 0.5014, 0.1866, 0.1255], ["Mo", 0.0013, 0.8525, 0.0586], ["Te", 0.6669, 0.5186, 0.991], ["Te", 0.6678, 0.5177, 0.1255], ["Mo", 0.0007, 0.3526, 0.0578], ["Te", 0.6656, 0.0177, 0.9909], ["Te", 0.6667, 0.0187, 0.1256], ["O", 0.9271, 0.55, 0.622], ["O", 0.8088, 0.3837, 0.3574], ["O", 0.3683, 0.36, 0.4032], ["O", 0.4726, 0.3473, 0.5775], ["Hf", 0.0713, 0.9048, 0.7478], ["O", 0.9536, 0.2316, 0.3567], ["Al", 0.0045, 0.8621, 0.368], ["O", 0.6922, 0.1113, 0.3399], ["O", 0.5667, 0.1846, 0.4847], ["O", 0.0586, 0.9421, 0.4277], ["Hf", 0.6418, 0.1201, 0.7262], ["Al", 0.5601, 0.131, 0.3331], ["O", 0.0439, 0.3032, 0.7675], ["O", 0.4294, 0.5627, 0.874], ["O", 0.5411, 0.6044, 0.4225], ["Al", 0.29, 0.7551, 0.6358], ["O", 0.0625, 0.8058, 0.5691], ["O", 0.2256, 0.9064, 0.7522], ["Al", 0.2836, 0.8043, 0.752], ["O", 0.0483, 0.981, 0.8159], ["O", 0.1813, 0.2022, 0.5132], ["Hf", 0.7011, 0.3258, 0.447], ["O", 0.2095, 0.2777, 0.8294], ["O", 0.0059, 0.6234, 0.2895], ["O", 0.3221, 0.1202, 0.3862], ["O", 0.6215, 0.2699, 0.7709], ["O", 0.5009, 0.3801, 0.85], ["Al", 0.6896, 0.0184, 0.3956], ["O", 0.2392, 0.4606, 0.3745], ["O", 0.7092, 0.5897, 0.5992], ["Hf", 0.7764, 0.9419, 0.7315], ["Al", 0.4701, 0.9981, 0.6105], ["Al", 0.4252, 0.3737, 0.6986], ["O", 0.1277, 0.7267, 0.648], ["O", 0.3782, 0.4795, 0.6842], ["O", 0.4458, 0.841, 0.6065], ["Hf", 0.952, 0.2635, 0.6935], ["Al", 0.4144, 0.1189, 0.511], ["Hf", 0.6839, 0.5901, 0.4616], ["O", 0.0341, 0.4503, 0.7025], ["Hf", 0.0358, 0.8434, 0.4963], ["Hf", 0.8541, 0.3862, 0.5814], ["Al", 0.4023, 0.8331, 0.3678], ["Al", 0.8027, 0.6657, 0.7493], ["O", 0.3136, 0.466, 0.48], ["Hf", 0.6909, 0.7315, 0.6396], ["O", 0.1386, 0.1853, 0.3861], ["O", 0.7568, 0.1735, 0.4281], ["Hf", 0.8149, 0.5299, 0.3235], ["O", 0.9696, 0.9582, 0.5207], ["Hf", 0.067, 0.156, 0.7876], ["O", 0.7802, 0.271, 0.5202], ["Hf", 0.832, 0.968, 0.4782], ["Al", 0.8277, 0.2529, 0.3645], ["O", 0.1735, 0.0601, 0.597], ["Hf", 0.3779, 0.4202, 0.8232], ["O", 0.9791, 0.981, 0.3403], ["Al", 0.2086, 0.5862, 0.3938], ["O", 0.5116, 0.6663, 0.6238], ["O", 0.2737, 0.5989, 0.6539], ["O", 0.9647, 0.7105, 0.7408], ["O", 0.6504, 0.9889, 0.7619], ["O", 0.6435, 0.4442, 0.4142], ["O", 0.8998, 0.3985, 0.4462], ["O", 0.372, 0.6692, 0.4152], ["O", 0.5312, 0.2319, 0.2964], ["O", 0.7185, 0.4562, 0.5031], ["O", 0.3745, 0.8173, 0.8025], ["O", 0.5528, 0.5176, 0.5139], ["O", 0.7203, 0.5156, 0.7808], ["Hf", 0.0777, 0.479, 0.7846], ["O", 0.3426, 0.316, 0.3122], ["Al", 0.2552, 0.4502, 0.6419], ["Hf", 0.2225, 0.1392, 0.4433], ["O", 0.4468, 0.7089, 0.5174], ["O", 0.3894, 0.2403, 0.4836], ["O", 0.6337, 0.0551, 0.5857], ["O", 0.8143, 0.4716, 0.7001], ["O", 0.8415, 0.8262, 0.758], ["Al", 0.0598, 0.6593, 0.5841], ["O", 0.9175, 0.4637, 0.7962], ["Al", 0.5744, 0.3773, 0.7947], ["Hf", 0.1251, 0.1259, 0.6655], ["O", 0.7667, 0.4627, 0.2555], ["O", 0.4247, 0.9773, 0.3326], ["Hf", 0.2222, 0.5354, 0.5272], ["O", 0.1515, 0.6498, 0.7501], ["Hf", 0.0063, 0.5971, 0.6969], ["O", 0.1573, 0.5551, 0.4597], ["O", 0.9645, 0.1002, 0.7124], ["O", 0.8936, 0.7037, 0.3573], ["O", 0.8868, 0.2732, 0.6217], ["O", 0.8129, 0.9837, 0.4002], ["O", 0.2669, 0.7086, 0.339], ["O", 0.067, 0.6047, 0.3862], ["O", 0.446, 0.3757, 0.7614], ["Al", 0.0785, 0.0912, 0.5571], ["O", 0.4559, 0.1213, 0.5739], ["O", 0.0535, 0.375, 0.5324], ["Al", 0.2971, 0.8839, 0.476], ["O", 0.0753, 0.9315, 0.6727], ["O", 0.5297, 0.1091, 0.6657], ["O", 0.1346, 0.3028, 0.6633], ["O", 0.9772, 0.5436, 0.5341], ["Hf", 0.0022, 0.5829, 0.4607], ["Al", 0.6317, 0.4599, 0.5578], ["O", 0.9886, 0.1072, 0.6041], ["O", 0.8268, 0.0956, 0.527], ["O", 0.5532, 0.8729, 0.3858], ["Al", 0.9704, 0.1111, 0.3835], ["Al", 0.7271, 0.5037, 0.6542], ["Hf", 0.4959, 0.3231, 0.3648], ["O", 0.4555, 0.7927, 0.8979], ["O", 0.5679, 0.3944, 0.6751], ["O", 0.2831, 0.4404, 0.5768], ["Hf", 0.3608, 0.367, 0.5273], ["O", 0.3047, 0.9219, 0.6236], ["Al", 0.2996, 0.9764, 0.3671], ["O", 0.6871, 0.861, 0.5742], ["O", 0.5704, 0.217, 0.3889], ["Al", 0.3739, 0.5092, 0.419], ["O", 0.1884, 0.5474, 0.8435], ["O", 0.4373, 0.9609, 0.508], ["O", 0.3932, 0.5895, 0.7766], ["Hf", 0.4853, 0.2362, 0.6323], ["Al", 0.1213, 0.7078, 0.3352], ["O", 0.62, 0.4648, 0.3209], ["Hf", 0.3646, 0.6803, 0.8398], ["O", 0.7404, 0.6378, 0.6885], ["O", 0.7547, 0.0778, 0.6781], ["O", 0.9764, 0.1434, 0.4528], ["O", 0.8136, 0.9108, 0.655], ["O", 0.1464, 0.8639, 0.345], ["Al", 0.5182, 0.7691, 0.5764], ["Al", 0.2447, 0.3247, 0.3576], ["O", 0.3713, 0.7982, 0.7002], ["O", 0.2512, 0.0031, 0.4884], ["O", 0.6505, 0.9492, 0.469], ["Hf", 0.6362, 0.078, 0.5139], ["O", 0.8721, 0.0451, 0.8031], ["Al", 0.6036, 0.3774, 0.2633], ["Hf", 0.7967, 0.0383, 0.6087], ["O", 0.8093, 0.2671, 0.734], ["O", 0.8982, 0.6838, 0.468], ["Al", 0.156, 0.9096, 0.621], ["O", 0.1427, 0.762, 0.4804], ["O", 0.3308, 0.2293, 0.6656], ["O", 0.327, 0.8848, 0.4128], ["O", 0.1624, 0.1108, 0.739], ["O", 0.722, 0.7769, 0.47], ["O", 0.6174, 0.7703, 0.7074], ["Hf", 0.9301, 0.2662, 0.4843], ["O", 0.2076, 0.6629, 0.5711], ["Hf", 0.429, 0.6654, 0.7048], ["O", 0.6863, 0.3694, 0.6028], ["O", 0.4826, 0.3703, 0.2279], ["Hf", 0.5408, 0.759, 0.4523], ["Al", 0.782, 0.3966, 0.7593], ["H", 0.0079, 0.6044, 0.2548], ["H", 0.4948, 0.4424, 0.2093], ["H", 0.3623, 0.3262, 0.2765], ["H", 0.9462, 0.9697, 0.3069], ["H", 0.4928, 0.5904, 0.8995], ["H", 0.8209, 0.0778, 0.8159], ["H", 0.967, 0.9297, 0.8312], ["H", 0.4763, 0.8784, 0.8918]]}, "definitions": "The barrier for holes is the channel's valence edge less the insulator's, and that for electrons is the insulator's conduction edge less the channel's. By our own rule, the glass's valence edge passes over one filled level for every 20 anions, which in oxides usually puts it 0.2 to 0.7 eV under the highest, and with nitrogen can put it further. Its conduction edge passes over up to as many empty levels that are spread over fewer than ten atoms.", "run_times": ["r²SCAN and HSE06 on the channel in our DFT code, 2 runs (3 to 12 atoms): 17 to 235 s each on 16 vCPUs (AMD EPYC, Intel Xeon).", "melt, quench and vibrations of the glass with PET-MAD, 6 runs (110 atoms): 1,183 to 3,055 s each on 4 vCPUs (AMD EPYC, Intel Xeon).", "r²SCAN relaxation of the glass in our DFT code, 6 runs (110 atoms): 103 to 421 s each on 16 vCPUs (AMD EPYC, Intel Xeon).", "levels of the glass in our DFT code, once with HSE06 and twice with dielectric-dependent PBE0, 6 runs (110 atoms): 289 to 497 s each on 16 vCPUs (AMD EPYC).", "melt and quench of the film with PET-MAD, 16 runs (166 atoms): 999 to 2,696 s each on 4 vCPUs (AMD EPYC, Intel Xeon).", "relaxation of the sheet on the film with PET-MAD and D3, 16 runs (202 atoms): 389 to 1,817 s each on 4 vCPUs (AMD EPYC, Intel Xeon).", "r²SCAN+rVV10 relaxation of the stack in our DFT code, 16 runs (202 atoms): 135 to 577 s each on 16 vCPUs (AMD EPYC, Intel Xeon)."]}